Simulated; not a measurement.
{"step": "Rh(CH2CHCHCH2)(Cp)* → Rh(cyclo[CCHCHCHCH])(CH2CHCHCH2)* + H*", "covered_by": "CO*, 13 in the cell, or 7.3 a nm²", "abbreviations": {"Cp": "cyclopentadienyl, C5H5"}, "face": "Rh(211)", "about": "Part of a network of reactions for the thermal atomic layer deposition of Rh on itself. The slab was cut from the crystal at rev-vdW-DF2's lattice (a = 3.811 Å), and is 8.4 Å thick, with its lowest 50% of atoms held. It has (111) terraces three atoms wide, between (100) steps. In rev-vdW-DF2's tests of this slab with Cl, CO and an adatom, a finer k-mesh than the energies' moved an energy of adsorption by up to 0.02 eV (1.3%), a wider cell (where the site was the same) by 0.006 eV (0.4%), and more held layers by 0.03 eV (1.7%), where the percentages are of those energies' mean size. The clean slab has no moment in rev-vdW-DF2, but r²SCAN+rVV10 has a magnetic state that is 2 meV an atom lower, which isn't used.", "method": "Plane-wave PAW DFT in our DFT code. rev-vdW-DF2 made the structures and vibrations, from starts that learned potentials proposed, and r²SCAN+rVV10, optB88-vdW and RPBE are single points on those structures. optB88-vdW is close kin to rev-vdW-DF2, so their agreement shows little. RPBE has no dispersion, so it binds large fragments too weakly, to the slab and to each other. A star marks what is adsorbed. Energies are electronic, with no zero-point energy unless they say so. PET-MAD ran with D3 dispersion. The slab is Rh120, with its lowest 60 atoms held, in a cell of 1.78 nm² by 27.5 Å, with a dipole correction. Its k-mesh is 2×2 shifted for structures and 2×2 shifted for energies, which are extrapolated from a Gaussian smearing of 0.2 eV. Each energy had a search for lower electronic states. rev-vdW-DF2's also tested for a magnet, and the other methods have spin only where it found one. In a bond or a structure the slab's atoms are marked (s) and the layer's (l), and z is from the slab's highest atom under the layer alone. Atoms count as bonded within 1.22 times the sum of their covalent radii plus 0.1 Å, and hollows of different stacking aren't told apart. Wavenumbers are with the slab held still, so by the reduced mass the stretch of a bond to one of its atoms is too low, by up to about half where that atom is much the lighter. The layer is held still too, so the stretch of a heavy atom's bond to one of its light atoms can be several times too low. The layer's copies are spectators, and whatever the equation names is added to them. Every structure has that same count, which stay whole on the slab but are arranged anew, and its energy is taken against the layer alone, as its own search arranged it, which needn't be the lowest way. What is added can squeeze the spectators into the rest of a small cell, which can cost more than on a wide face at this coverage. Only a metal atom that is added, bare or in a complex, may bond to spectators, and not if one of its ligands is their like. Any other bond to one counts as another species, and so as another step. Whether such a layer would form, or last at a process's temperature, isn't tested here. Each reactant and product is at its lowest found, in a cell of its own with the whole layer. But Rh(CH2CHCHCH2)(Cp)* was sought by landing the free molecule, so a lower form may lie behind a barrier. A path may pass through such a form, and the values still count from the given one.", "the_layer_alone_in_rev-vdW-DF2": {"copies_by_their_bonds": {"C to 2 Rh": 9, "C to 3 Rh": 4}}, "search": "The learned potential PET-MAD began 18 scans and 40 guesses with the bonds half made, tried tops in 112 further arrangements of the spectators, and refined the lowest. DFT tried 3 of its lowest paths, and a lower one may exist. Moves between sites, of the spectators too, are taken to be faster than the step.", "known_errors": ["Against 15 barriers of small molecules on Ru, Rh, Ir and NiAl, derived from measurements (three are those of functionals that match molecular beams, one of them RPBE), the mean absolute error was 0.41 eV (46% of the mean size) in rev-vdW-DF2, 0.50 (55%) in r²SCAN+rVV10, 0.35 (39%) in optB88-vdW and 0.16 (18%) in RPBE. On average rev-vdW-DF2 put the 7 from the gas 0.56 eV (77%) too low, the 5 splittings on the surface 0.29 eV (31%) too low and the 3 recombinations 0.28 eV (22%) too high. In rev-vdW-DF2, 29 differences between them of over 0.2 eV (0.87 on average) were 58% off, and 86% had the right sign. So rev-vdW-DF2 missed our pass mark (0.2 eV and 25%, with differences under 50% off and 85% right in sign). RPBE met it. Trends between faces are barely tested. No measured case had a halogen, a precursor or a large ligand, or was on Mo or a silicide.", "In all 26 whole reactions that were checked against tabulated enthalpies (of metal halides, carbonyls and RuO₄), all four methods put the way from the gaseous precursor to the film too far uphill, by a mean 1.6 to 1.9 eV a molecule (47% to 57% of the mean size). Their spread doesn't show this error, and how it's shared among the steps is unknown.", "That check is of clean faces. Among spectators only two values were checked, water's binding among O on Ru and CO's barrier to burning among O on Rh (with 0.44 of a layer, against the measured 0.5), and the mean absolute error was 0.18 eV (20% of the mean size) in rev-vdW-DF2, 0.33 (37%) in r²SCAN+rVV10, 0.18 (21%) in optB88-vdW and 0.27 (30%) in RPBE. These are too few for a pass.", "A lower arrangement may exist. A fragment that is no step's reactant has seldom had such a start.", "Of 161 random states and tops on covered faces, a search twice as long from another seed found one lower by over 0.1 eV for 29 (18%), by 1.12 eV at most, and only a higher one for 25. It found one for 1 of the 2 that had none.", "In 14 random cases with no spin in the narrower cells, VASP's r²SCAN+rVV10 gave the saddles' heights over their two ends within 0.008 eV of this program's on average (1.0% of their mean size), and 0.04 eV at worst."], "outcome": "The top is a saddle that was converged on DFT's forces, with a negative curvature along its mode. DFT relaxations from its two sides gave the structures before and after it. Those could stop at 0.05 eV/Å, so either may be a shelf and no true minimum.", "top_above_the_reactants_eV": {"covered": {"rev-vdW-DF2": 1.27, "r²SCAN+rVV10": 1.31, "optB88-vdW": 1.41, "RPBE": 1.55, "range": "0.28 eV, 20% of their mean size (0.14 eV without RPBE)"}, "clean": {"rev-vdW-DF2": 0.51, "r²SCAN+rVV10": 0.5, "optB88-vdW": 0.61, "RPBE": 0.59}}, "top_above_the_free_molecule_eV": {"covered": {"rev-vdW-DF2": -1.84, "r²SCAN+rVV10": -2.31, "optB88-vdW": -1.78, "RPBE": 1.57, "range": "3.88 eV, 207% of their mean size (0.53 eV without RPBE)", "signs": "differ, but only by RPBE's"}, "clean": {"rev-vdW-DF2": -3.33, "r²SCAN+rVV10": -3.88, "optB88-vdW": -3.18, "RPBE": -0.66}}, "rise_of_the_top_from_the_clean_face_eV": {"rev-vdW-DF2": 1.5, "r²SCAN+rVV10": 1.57, "optB88-vdW": 1.4, "RPBE": 2.24, "range": "0.84 eV, 50% of their mean size (0.17 eV without RPBE)", "signs": "agree"}, "entrance": "PET-MAD pressed the molecule through the layer onto the slab and lifted it off in several ways, and DFT relaxed only the highest point of the lowest one or two, with the height of its centre held and springs that keep its bonds from stretching far, which can raise it. A point whose layer then moved by over 0.8 Å is passed over, so the easiest way in may be lower. It lay 4.6 Å from the slab, and at -0.72 eV against the free molecule in rev-vdW-DF2. So no clear barrier over the gas was seen, but the potential may hide one further in. The layer moved by up to 0.5 Å in that relaxation, so a point further in may lie higher.", "rates": {"about": "By transition-state theory, at kT/h over the highest in free energy of the top and the two sides, with no tunnelling, diffusion or count of equivalent paths. Where two fragments meet, a constant is per site, and is to be multiplied by both coverages. The adsorbate's atoms vibrate harmonically on a rigid slab, with imaginary modes and those under 50 cm⁻¹ raised to that, which understates the entropy of what is loosely bound. They leave out the layer's own vibrations and the entropy of its arrangements. The products apart have no energy here, so no rise to them is counted.", "°C": [200, 300, 400], "forward": {"rev-vdW-DF2_zero_point_change_to_the_top_eV": -0.24, "rev-vdW-DF2_prefactor_over_the_top_at_300_°C_per_s": "4.1e+12", "log10_rate_constant_per_s": {"rev-vdW-DF2": [1.5, 3.5, 4.9], "r²SCAN+rVV10": [1.1, 3.2, 4.7], "optB88-vdW": [0.1, 2.3, 3.9], "RPBE": [-1.5, 1.0, 2.8], "range": [3.0, 2.5, 2.1], "range_without_RPBE": [1.4, 1.2, 1.0]}}, "from_the_gas": {"about": "Of an ideal gas that is trapped at every collision, and then either leaves or takes this step, on 15 sites a nm². It assumes a free way to where the path begins, which may be a ready hole in the layer, so the real chance may be orders of magnitude lower.", "collisions_per_site_and_s_at_10_Pa": [5400.0, 4900.0, 4500.0], "log10_chance_per_collision_if_the_way_in_is_free": {"rev-vdW-DF2": [0.0, 0.0, 0.0], "r²SCAN+rVV10": [0.0, 0.0, 0.0], "optB88-vdW": [0.0, 0.0, 0.0], "RPBE": [-20.4, -17.6, -15.6], "range": [20.4, 17.6, 15.6], "range_without_RPBE": [0.0, 0.0, 0.0]}}}, "in_rev-vdW-DF2": {"apart": {"Rh(CH2CHCHCH2)(Cp)*": "Rh to 3 Rh; C to 1 Rh (×3)"}, "along_the_path": {"before": {"eV_against_the_top_on_the_structures_mesh": -1.27, "parting_C14–H15_Å": 1.09, "bonded": "Rh to 3 Rh; C to 1 Rh (×4)"}, "top": {"eV_against_the_top_on_the_structures_mesh": 0.0, "parting_C14–H15_Å": 1.6, "bonded": "Rh to 3 Rh; C to 1 Rh (×4); H to 1 Rh"}, "after": {"eV_against_the_top_on_the_structures_mesh": -0.25, "parting_C14–H15_Å": 2.42, "bonded": "Rh to 3 Rh; C to 1 Rh (×4); H to 2 Rh"}}, "at_the_top": {"bonds_to_the_slab_Å": {"Rh1–Rh(s)": [2.5, 2.66, 2.82], "C2–Rh(s)": [2.15], "C5–Rh(s)": [2.22], "C7–Rh(s)": [2.23], "C14–Rh(s)": [2.1], "H15–Rh(s)": [1.82]}, "own_bonds_Å": {"C2–C5": 1.42, "C5–C7": 1.47, "Rh1–C9": 2.13, "C7–C9": 1.45, "Rh1–C12": 2.18, "Rh1–C14": 2.18, "C12–C14": 1.47, "Rh1–C16": 2.21, "C14–C16": 1.46, "Rh1–C18": 2.27, "C16–C18": 1.43, "Rh1–C20": 2.26, "C12–C20": 1.43, "C18–C20": 1.42}, "bader_charge_e": 0.38, "bader_charges_e": {"Rh1": 0.37, "C2": -0.11, "C5": -0.07, "C7": -0.08, "C9": -0.12, "C12": -0.06, "C14": -0.2, "C16": -0.06, "C18": -0.05, "C20": -0.05}, "work_function_eV": {"the_layer_alone": 6.81, "with_it": 5.87}, "wavenumbers_cm-1": "967i 56 85 88 99 107 112 158 174 200 250 291 313 323 370 399 440 496 526 534 539 651 692 716 783 790 800 833 851 852 871 884 902 906 932 959 977 1016 1017 1042 1054 1084 1142 1150 1213 1249 1298 1335 1367 1368 1383 1418 1456 2987 2994 3013 3021 3068 3102 3138 3151 3185 3193", "to_the_nearest_spectators_Å": ["H13–O(l) 2.21", "H17–O(l) 2.21", "H8–O(l) 2.52"], "structure_Å": "Rh1 0.00 0.00 1.65; C2 2.25 -3.36 2.03; H3 2.74 -4.28 2.34; H4 1.22 -3.24 2.39; C5 3.04 -2.24 1.70; H6 4.12 -2.40 1.56; C7 2.65 -0.83 1.84; H8 3.44 -0.11 1.58; C9 1.71 -0.38 2.85; H10 1.94 0.60 3.28; H11 1.41 -1.13 3.60; C12 -1.63 1.40 2.02; H13 -1.54 2.47 1.88; C14 -2.04 0.42 0.99; H15 -3.38 0.74 0.17; C16 -2.04 -0.85 1.69; H17 -2.30 -1.81 1.25; C18 -1.65 -0.67 3.06; H19 -1.56 -1.46 3.80; C20 -1.41 0.72 3.26; H21 -1.10 1.20 4.18; Rh(s) -0.96 0.31 -0.81; Rh(s) 0.95 2.03 -0.06; Rh(s) 1.64 -0.64 -0.13; Rh(s) 2.21 -3.21 -0.11; Rh(s) -3.29 1.16 -1.60; O(l) -3.13 3.92 1.40; O(l) -1.37 -3.80 1.45; O(l) 3.95 2.35 1.43"}}, "notes": ["Rh(CH2CHCHCH2)(Cp)* is bound differently on the clean face (Rh to 5 Rh; C to 2 Rh; C to 1 Rh (×4)), so the two faces' values are of unlike states."], "run_times": ["a search for a fragment's layers with the learned potential PET-MAD (192 atoms): 8,826 s on 16 vCPUs (AMD EPYC).", "anneals by molecular dynamics, and relaxations with a learned potential, and not DFT (146 atoms): 90 s on one shared H100.", "relaxations with a learned potential, and not DFT (146 atoms): 2 s on one shared H100.", "rev-vdW-DF2 relaxation of a slab in our DFT code, 4 runs (146 atoms): 480 to 1,630 s each on 16 vCPUs (AMD EPYC, Intel Xeon).", "rev-vdW-DF2 single point on a slab in our DFT code, with a search for lower electronic states, 4 runs (146 to 167 atoms): 110 to 712 s each on 16 vCPUs (AMD EPYC).", "a search for a fragment's poses with the learned potential PET-MAD (141 atoms): 1,648 s on 16 vCPUs (AMD EPYC).", "a search for a step's saddles with the learned potential PET-MAD, 2 runs (141 to 167 atoms): 2,630 to 3,347 s each on 16 vCPUs (AMD EPYC).", "a search for a fragment's poses among spectators with the learned potential PET-MAD (167 atoms): 2,190 s on 16 vCPUs (AMD EPYC).", "rev-vdW-DF2 search for a saddle and its ends in our DFT code, with the learned potential PET-MAD choosing the steps (167 atoms): 4,352 s on 16 vCPUs (AMD EPYC).", "r²SCAN+rVV10 single point on a slab in our DFT code, with a search for lower electronic states, 2 runs (146 to 167 atoms): 307 to 386 s each on 16 vCPUs (AMD EPYC).", "optB88-vdW single point on a slab in our DFT code, with a search for lower electronic states, 2 runs (146 to 167 atoms): 131 to 347 s each on 16 vCPUs (AMD EPYC, Intel Xeon).", "RPBE single point on a slab in our DFT code, with a search for lower electronic states, 2 runs (146 to 167 atoms): 141 to 243 s each on 16 vCPUs (AMD EPYC, Intel Xeon).", "rev-vdW-DF2 force constants of an adsorbate by finite differences in our DFT code, 4 runs (167 atoms): 1,541 to 2,260 s each on 16 vCPUs (AMD EPYC, Intel Xeon)."]}